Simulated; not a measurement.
{"formula": "Ba3O2Cl2", "space_group": "C2/m", "property": "spin–orbit splittings at the band edges", "method": {"name": "r²SCAN with spin–orbit coupling", "program": "dft", "known_error": "In our tests on 11 semiconductors with no atom heavier than tellurium, r²SCAN's split-off energies were typically 5% under the measured ones (in Carrier and Wei, arXiv:cond-mat/0403409), while its gaps are usually too narrow, and its spin splittings have had only one test against measurement (Sakano et al., arXiv:1205.3005)."}, "notes": ["The bands, and so the gap, were made self-consistent with spin–orbit coupling, with no atom moved.", "The crystal has an inversion, which with time reversal keeps every level twofold, so no band's spins are split.", "Coordinates of k are in the reciprocal axes of the conventional cell.", "The remaining notes are on the crystal's structure and ground state.", "The gap in r²SCAN+rVV10 is typically 20 to 30% too narrow, by our tests."], "structure": {"cell": {"a": 14.174, "b": 4.236, "c": 7.463, "beta": 111.08}, "sites": [["Ba", "2a", 0, 0, 0], ["Ba", "4i", 0.3025, 0, 0.2283], ["O", "4i", 0.1539, 0, 0.9086], ["Cl", "4i", 0.3739, 0, 0.6942]], "relaxed_in": "r²SCAN+rVV10", "starting_structure": "a calculated one from the Alexandria database"}, "values": {"r²SCAN_gap_without_the_coupling_eV": 3.04, "r²SCAN_gap_with_the_coupling_eV": 3.03, "valence_top_at": "near k = (0.03, 0.53, 0.03)", "conduction_bottom_at": "Γ", "valence_spin_splitting_meV": 0, "valence_spin_splitting_coefficient_α_eV_Å": 0, "conduction_spin_splitting_meV": 0, "conduction_spin_splitting_coefficient_α_eV_Å": 0}, "ground_state": {"method": "r²SCAN+rVV10", "program": "dft", "energy_above_hull_meV_per_atom": 59, "magnetic_order": "none"}, "notes_on_the_results": {"notes": ["Without the coupling, neither edge is a threefold level that lies clear of the other bands, so no split-off energy is given."]}, "run_times": {"this_property": ["r²SCAN single point, 2 runs (7 atoms): 7 s (48 k-points) and 19 s (200 k-points) on 4 vCPUs (Intel Xeon).", "r²SCAN single point with band energies, 2 runs (7 atoms, 48 k-points): 12 s (bands at 45 k-points) and 22 s (bands at 109 k-points) on 4 vCPUs (Intel Xeon).", "r²SCAN+SOC single point with band energies (7 atoms, 48 k-points, with a search for the band edges over many further k-points): 18 s on 16 vCPUs (Intel Xeon).", "Together these used 8.8 vCPU-minutes."]}}